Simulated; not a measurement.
{"formula": "Cs3Nb2AsSe11", "space_group": "Cc", "property": "relaxed structure and ground state", "method": {"name": "r²SCAN+rVV10", "program": "dft", "in_general": "The crystal is relaxed with density functional theory in a plane-wave PAW code, using r²SCAN+rVV10, with spin. That is r²SCAN, a meta-GGA functional, with the nonlocal rVV10 term for dispersion forces. DFT starts from a learned potential's guess (PET-MAD or PET-OMat) where that lies near the starting structure, and from the starting structure too where the guess goes far. A few collinear magnetic orders are tried wherever a moment survives, and the relaxation keeps the starting symmetry unless such an order lowers it. All this is at 0 K, for perfectly ordered crystals, without zero-point energy, spin–orbit coupling or a Hubbard U."}, "structure": {"cell": {"a": 15.275, "b": 13.748, "c": 10.223, "beta": 98.51}, "sites": [["Cs", "4a", 0, 0.0682, 0], ["Cs", "4a", 0.1064, 0.4217, 0.7595], ["Cs", "4a", 0.2501, 0.0761, 0.6695], ["Nb", "4a", 0.1967, 0.2325, 0.2742], ["Nb", "4a", 0.3784, 0.2998, 0.0877], ["As", "4a", 0.4628, 0.1658, 0.8279], ["Se", "4a", 0.0268, 0.1659, 0.6712], ["Se", "4a", 0.0874, 0.31, 0.0856], ["Se", "4a", 0.1132, 0.3379, 0.4324], ["Se", "4a", 0.1305, 0.0868, 0.3299], ["Se", "4a", 0.2024, 0.2122, 0.0195], ["Se", "4a", 0.2929, 0.4608, 0.029], ["Se", "4a", 0.3005, 0.4055, 0.2478], ["Se", "4a", 0.3229, 0.2586, 0.4736], ["Se", "4a", 0.3638, 0.1716, 0.2918], ["Se", "4a", 0.3907, 0.1115, 0.013], ["Se", "4a", 0.3954, 0.3221, 0.8352]], "relaxed_in": "r²SCAN+rVV10", "starting_structure": "a measured one from the Crystallography Open Database", "before_relaxation": {"space_group": "Cc", "cell": {"a": 15.254, "b": 13.748, "c": 10.187, "beta": 98.37}, "sites": [["Cs", "4a", 0, 0.0683, 0], ["Cs", "4a", 0.1088, 0.4239, 0.7581], ["Cs", "4a", 0.2521, 0.0761, 0.6726], ["Nb", "4a", 0.1986, 0.2302, 0.2736], ["Nb", "4a", 0.3805, 0.2973, 0.0875], ["As", "4a", 0.4662, 0.1649, 0.8272], ["Se", "4a", 0.0277, 0.1669, 0.6697], ["Se", "4a", 0.0895, 0.3078, 0.084], ["Se", "4a", 0.1156, 0.336, 0.4323], ["Se", "4a", 0.1316, 0.0873, 0.3293], ["Se", "4a", 0.2045, 0.2109, 0.0186], ["Se", "4a", 0.2949, 0.4583, 0.0279], ["Se", "4a", 0.3017, 0.4036, 0.2461], ["Se", "4a", 0.3247, 0.2558, 0.4738], ["Se", "4a", 0.3655, 0.17, 0.2918], ["Se", "4a", 0.3957, 0.1104, 0.0126], ["Se", "4a", 0.3973, 0.3198, 0.8341]]}}, "values": {"volume_Å3_per_atom": 31.22, "density_g_per_cm3": 4.78, "formation_energy_eV_per_atom": -0.901, "cohesive_energy_eV_per_atom": 3.76, "band_gap_eV": 1.41, "least_direct_gap_eV": 1.52, "magnetic_order": "none"}, "measured": ["Measured at an unlisted temperature: a = 15.254 Å, b = 13.748 Å, c = 10.187 Å and β = 98.37° (Do and Kanatzidis, Journal of Alloys and Compounds 381, 41, 2004; COD 1536475). The relaxed volume is 0.5% larger. In the measured cell, the relaxed fractional coordinates put every atom within 0.05 Å of its measured place."], "notes_on_the_results": {"notes": ["Relaxed Cs₃Nb₂AsSe₁₁: space group Cc, 34 atoms in the primitive cell, 31.22 Å³ per atom, 4.78 g/cm³", "Neighbours: Cs1 has 11 Se at 3.54 to 4.27 Å and 1 Nb at 4.28 Å [1 more Se at 4.51 Å]. Cs2 has 10 Se at 3.55 to 4.09 Å and 1 As at 4.12 Å [1 more Se at 4.27 Å]. Cs3 has 10 Se at 3.45 to 4.27 Å and 1 As at 3.63 Å [2 more Se at 4.65 to 4.66 Å]. Nb1 has 7 Se at 2.35 to 2.89 Å [distorted NbSe₇ pentagonal bipyramid]. Nb2 has 7 Se at 2.35 to 2.94 Å [distorted NbSe₇ pentagonal bipyramid]. As has 3 Se (2 at 2.39 and 1 at 2.44 Å) and 2 Cs at 3.63 and 4.12 Å. Se1 and Se4 have 1 Nb at 2.35 Å and 4 Cs at 3.45 to 3.79 Å. Se2 has 1 Se at 2.39 Å, 1 Nb at 2.59 Å (Se–Se–Nb 64°) and 3 Cs (1 at 3.64, 1 at 3.72 and 1 at 4.09 Å). Se3 has 1 As at 2.39 Å, 1 Nb at 2.64 Å (As–Se–Nb 104°) and 2 Cs at 3.55 and 3.74 Å. Se5 has 1 Se at 2.39 Å, 2 Nb at 2.63 and 2.94 Å and 4 Cs at 3.65 to 4.27 Å. Se6 and Se8 have 1 Se at 2.35 to 2.37 Å, 1 Nb at 2.59 to 2.61 Å (Se–Se–Nb 63 to 64°) and 2 Cs at 3.49 to 3.70 Å. Se7 and Se9 have 1 Se at 2.35 to 2.37 Å, 2 Nb at 2.60 to 2.89 Å and 2 Cs at 3.71 to 3.98 Å. Se10 and Se11 have 1 As at 2.39 to 2.44 Å, 1 Nb at 2.65 to 2.71 Å (As–Se–Nb 89 to 92°) and 3 Cs at 3.85 to 4.27 Å. The shortest Nb–Nb distance is 3.71 Å.", "Formation energy: −0.901 eV per atom, from bcc Cs (space group Im-3m), bcc Nb (space group Im-3m), grey As (space group R-3m) and trigonal Se (space group P3_121).", "Magnetism: no moments survive from a start with parallel spins.", "Band gap (r²SCAN+rVV10): 1.41 eV, indirect, from Γ to a point near k = (0.89, 0, −0.56). The least direct gap is 1.52 eV, at a point near k = (0.74, 0.11, −0.54). Here k is in the reciprocal axes of the conventional cell."]}, "run_times": {"this_calculation": ["The learned potential PET-MAD, first guess at the structure, which DFT may not use (34 atoms): 17 s on 4 vCPUs (AMD EPYC).", "r²SCAN+rVV10 single point, 2 runs (34 atoms): 50 s (12 k-points, spin-polarised) and 95 s (48 k-points) on 16 vCPUs.", "r²SCAN+rVV10 relaxation (34 atoms, 12 k-points, 8 steps): 42 s on 16 vCPUs (AMD EPYC).", "r²SCAN+rVV10 single point with band energies, 3 runs (34 atoms, 12 k-points): from 33 s (bands at 15 k-points) to 65 s (bands at 49 k-points) on 16 vCPUs, summing to 2.5 min.", "Together these used 91 vCPU-minutes."]}}